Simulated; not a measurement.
{"formula": "Ca6Co3ScO12", "space_group": "C2", "property": "electronic permittivity and Born charges", "method": {"name": "HSE06 perturbation theory, with the ions held, on the structure from r²SCAN+U (U = 2.3 eV on Co), in its magnetic order", "program": "dft", "known_error": "In our tests of HSE06 on 15 magnetic insulators, beside four in which it gave no value or didn't finish, the electronic permittivity was typically 6% from the measured one, and no crystal's mean error was much over 10%, except in two compounds of Eu, whose values were 20 and 51% too high."}, "notes": ["The indices and the reflectance, at normal incidence, hold well below the gap and above the vibrations, and the polarisability is by Clausius and Mossotti's relation. A single permittivity is a mean over directions, and the single index and the reflectance follow from the mean electronic permittivity. The principal indices are listed lowest first, and the birefringence is their spread.", "Tensors have x along a and y in the plane of a and b, and a Born tensor is that of the atom at its site's listed position, with a row for each direction of the field. An element's sites are numbered in the structure's order.", "The structure's stability wasn't tested in HSE06.", "The remaining notes are on the crystal's structure and ground state.", "In our tests on oxides, the gap in r²SCAN with a U missed measured ones by 0.5 eV on average, and was about as often too wide as too narrow.", "r²SCAN+U can choose the wrong magnetic order, or give one to a crystal that really has none.", "With a U, an order of the d orbitals can distort a crystal far more than it really does."], "caution": "The crystal's structure or ground state is in some doubt; see the notes after the results.", "values": {"electronic_permittivity": 4.37, "refractive_index": 2.09, "principal_refractive_indices": [1.997, 1.999, 2.265], "birefringence": 0.268, "reflectance_below_the_gap": 0.124, "electronic_polarisability_Å3_per_formula_unit": 31.5, "electronic_permittivity_tensor": [[4.74, 0, 0.54], [0, 3.99, 0], [0.54, 0, 4.38]], "born_charges_e": [{"site": "Ca1", "mean": 2.64, "tensor": [[2.92, 0, -0.32], [0, 2.78, 0], [-0.46, 0, 2.23]]}, {"site": "Ca2", "mean": 2.54, "tensor": [[2.58, 0, -0.17], [0, 2.45, 0], [-0.46, 0, 2.59]]}, {"site": "Ca3", "mean": 2.61, "tensor": [[2.26, -0.25, -0.23], [-0.3, 2.81, -0.27], [-0.12, -0.23, 2.78]]}, {"site": "Ca4", "mean": 2.52, "tensor": [[2.35, -0.19, -0.15], [0.12, 2.71, 0.28], [-0.03, 0.13, 2.49]]}, {"site": "Co1", "mean": 3.17, "tensor": [[4.13, 0, 1.32], [0, 2.12, 0], [1.48, 0, 3.25]]}, {"site": "Co2", "mean": 1.7, "tensor": [[1.93, 0.03, 0.45], [0.04, 1.43, -0.07], [0.3, -0.08, 1.74]]}, {"site": "Sc", "mean": 3.53, "tensor": [[4.61, 0, 1.64], [0, 2.38, 0], [1.66, 0, 3.6]]}, {"site": "O1", "mean": -2.17, "tensor": [[-2.65, 0.42, -0.05], [0.33, -1.82, -0.23], [-0.2, -0.27, -2.03]]}, {"site": "O2", "mean": -2.06, "tensor": [[-2.34, -0.34, -0.02], [-0.26, -1.84, 0.26], [-0.01, 0.34, -2.01]]}, {"site": "O3", "mean": -2.11, "tensor": [[-1.98, 0.15, -0.39], [0.01, -2.45, -0.15], [-0.52, -0.1, -1.9]]}, {"site": "O4", "mean": -2.16, "tensor": [[-2.18, -0.32, -0.52], [-0.25, -2.38, -0.02], [-0.46, -0.19, -1.92]]}, {"site": "O5", "mean": -2.11, "tensor": [[-2.28, 0.19, -0.06], [0.34, -1.65, -0.29], [0.08, -0.31, -2.4]]}, {"site": "O6", "mean": -2.16, "tensor": [[-2.23, 0.02, -0.28], [-0.14, -1.67, 0.37], [-0.16, 0.35, -2.58]]}]}, "structure": {"cell": {"a": 8.721, "b": 9.086, "c": 6.317, "beta": 93.45}, "sites": [["Ca", "2a", 0, 0, 0], ["Ca", "2b", 0, 0.7608, 0.5], ["Ca", "4c", 0.1817, 0.4484, 0.6335], ["Ca", "4c", 0.1831, 0.3184, 0.1308], ["Co", "2a", 0, 0.6377, 0], ["Co", "4c", 0.2482, 0.6312, 0.2496], ["Sc", "2b", 0, 0.1312, 0.5], ["O", "4c", 0.0611, 0.2318, 0.7944], ["O", "4c", 0.0612, 0.5308, 0.2919], ["O", "4c", 0.1239, 0.7959, 0.1597], ["O", "4c", 0.1262, 0.9646, 0.6631], ["O", "4c", 0.2194, 0.5678, 0.9614], ["O", "4c", 0.2271, 0.1971, 0.4596]], "relaxed_in": "r²SCAN+U (U = 2.3 eV on Co)", "starting_structure": "a calculated one from the Materials Project"}, "ground_state": {"method": "r²SCAN+U", "program": "dft", "energy_above_hull_meV_per_atom": 17, "magnetic_order": "antiferromagnetic", "kind_of_order_is_decided_in_this_method": false}, "notes_on_the_results": {"notes": ["The remaining notes are on the crystal's structure and ground state.", "In a separate calculation of its elastic constants at 0 K, a strain lowered the structure's energy, so it came out mechanically unstable. These values are for it undistorted.", "The crystal's relaxation began in space group R32 with 22 atoms in the primitive cell, and didn't keep that symmetry."]}, "run_times": {"this_property": ["HSE06 single point (44 atoms, 12 k-points, spin-polarised): 41 min on 16 vCPUs (Intel Xeon).", "HSE06 DFPT permittivity and Born charges with their ground state (44 atoms, 12 k-points, further k-points of its own for the field's response, spin-polarised): 24 min on 32 vCPUs (Intel Xeon).", "Together these used 24 vCPU-hours."]}}